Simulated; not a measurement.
{"formula": "Li2Co3F8", "space_group": "C2/m", "property": "relaxed structure and formation energy", "method": {"name": "r²SCAN+U (U = 2.3 eV on Co)", "program": "dft", "known_error": "On oxides and halides with a U in our tests, it missed measured formation enthalpies by 0.03 eV per atom and volumes by 1% on average. Its competing phases and elements may have used any of our builds. Put on one zero, their energies agreed within 0.13 meV per atom in nine of ten, but about one magnetic run in fifty ended in another state."}, "notes": ["A learned potential took the relaxation's first steps, and DFT finished it. No distortion of lower symmetry was looked for, except any that an order of spins or orbitals brings, so the crystal may be unstable against one.", "The hull is built from a list of measured and predicted phases of these elements, in the same method. Most of those were relaxed by a learned potential and then loosely by DFT, which in a few left the potential's cell as it was.", "The energies of the metals with a U, and of O₂, F₂ and Cl₂, each have a shift that is fitted to measured formation enthalpies.", "In our tests on fluorides of Cr and Co, the method favoured the metal's higher valence by about 0.2 eV per metal atom, which bears on the energy above the hull.", "A label such as Co1 counts that element's sites, in the structure's order.", "The formation energy is relative to bcc Li, Co's fitted energy and F₂'s fitted energy.", "Our list of phases has no other structure of this formula, so none was compared.", "In our tests on five chlorides and bromides, the gap in r²SCAN with a U was up to 1.5 eV too narrow. We have tested no fluoride, whose gap may be several eV too narrow.", "r²SCAN+U can choose the wrong magnetic order, or give one to a crystal that really has none."], "caution": "Some of these results are doubtful; see the notes after them.", "values": {"formation_energy_eV_per_atom": -2.555, "energy_above_hull_meV_per_atom": 60, "band_gap_eV": 3.74, "gap_is_direct": false, "least_direct_gap_eV": 3.77, "density_g_per_cm3": 3.8, "volume_Å3_per_atom": 11.51, "magnetic_order": "ferromagnetic", "kind_of_order_is_decided_in_this_method": false, "net_moment_μB_per_formula_unit": 9.0, "dimensions_of_bonding": 3, "is_polar": false, "nearest_neighbours_Å": {"Li–F": 1.87, "Co–F": 2.01}, "neighbours": {"Li": "5 F (1 at 1.87, 2 at 2.00 and 2 at 2.20 Å) [LiF₅ square pyramid]", "Co1": "6 F (2 at 2.02 and 4 at 2.04 Å) [CoF₆ octahedron, angles 84 to 96°]", "Co2": "6 F (2 at 2.01, 2 at 2.05 and 2 at 2.08 Å) [CoF₆ octahedron, angles 82 to 99°]", "F1": "3 Co (1 at 2.02 and 2 at 2.05 Å)", "F2": "1 Li at 1.87 Å and 2 Co at 2.01 Å", "F3": "2 Li at 2.00 and 2.20 Å and 2 Co at 2.04 and 2.08 Å"}, "shortest_distances_of_other_pairs_Å": {"Co–Co": 2.91, "Li–Co": 2.96, "Li–Li": 3.25}, "lowest_mixture_of_other_formulas": [{"formula": "CoF2", "space_group": "P4_2/mnm", "share_of_atoms": 0.692, "formation_energy_eV_per_atom": -2.363, "structure_is_from": "the Materials Project"}, {"formula": "LiF", "space_group": "Fm-3m", "share_of_atoms": 0.308, "formation_energy_eV_per_atom": -3.182, "structure_is_from": "the Materials Project"}], "energy_above_that_mixture_meV_per_atom": 60}, "structure": {"cell": {"a": 9.558, "b": 5.981, "c": 5.296, "beta": 98.62}, "sites": [["Li", "4i", 0.3025, 0, 0.9373], ["Co", "2a", 0, 0, 0], ["Co", "4h", 0, 0.2563, 0.5], ["F", "4i", 0.1072, 0, 0.3588], ["F", "4i", 0.393, 0, 0.6482], ["F", "8j", 0.1235, 0.2334, 0.8582]], "relaxed_in": "r²SCAN+U (U = 2.3 eV on Co)", "before_relaxation": {"source": "a calculated one from the Alexandria database", "space_group": "C2/m", "cell": {"a": 9.781, "b": 6.042, "c": 5.346, "beta": 99.09}, "sites": [["Li", "4i", 0.2974, 0, 0.9332], ["Co", "2a", 0, 0, 0], ["Co", "4h", 0, 0.2571, 0.5], ["F", "4i", 0.1057, 0, 0.3584], ["F", "4i", 0.394, 0, 0.6453], ["F", "8j", 0.1243, 0.2306, 0.8574]]}}, "notes_on_the_results": {"notes": ["Another state ties with parallel spins, which are shown by convention.", "Through its 5 F, Li shares edges with 2 Li and 1 Co, and corners with 8 Co. Through its 6 F, Co1 shares edges with 2 Li and 4 Co, and corners with 4 Li. Through its 6 F, Co2 shares edges with 4 Co, and corners with 6 Li.", "The relaxed crystal is itself among the listed phases, one from Alexandria.", "The magnetic order is undecided, since the lowest states are too close to rank with confidence.", "Occupations of the d shells' natural orbitals, out of 1 for each spin, with U = 2.3 eV on Co: Co1, majority 1.00 × 5 and minority 1.00 × 2, 0.09 × 2, 0.03; Co2, majority 1.00 × 5 and minority 1.00 × 2, 0.09, 0.08, 0.03.", "The electrons with a U may settle in several states, and this is the lowest that a search found in this cell.", "The band gap is indirect, from the zone-boundary point k = (1, 0, −0.5) to the zone-boundary point k = (1, 0, 0). Both edges of the gap belong to the minority spin. The least direct gap within one spin lies at the zone-boundary point k = (0, 0, 0.5). Here k is in the reciprocal axes of the conventional cell."]}, "run_times": {"relaxation_and_ground_state": ["The learned potential PET-OMat, first guess at the structure, which DFT may not use (13 atoms): 7 s on 4 vCPUs (AMD EPYC).", "r²SCAN+U single point, 12 runs: from 8 s (13 atoms, 64 k-points, spin-polarised, light settings) to 33 s (26 atoms, 32 k-points, spin-polarised, light settings) on 4 vCPUs, summing to 3.5 min.", "r²SCAN+U single point, 10 runs (spin-polarised): from 6 s (26 atoms, 32 k-points, light settings) to 21 s (26 atoms, 144 k-points) on 16 vCPUs, summing to 2.1 min.", "r²SCAN+U search for the lowest filling of the orbitals, 2 runs (13 atoms, 18 k-points, spin-polarised, light settings): 17 to 59 s each on 4 vCPUs (Intel Xeon).", "r²SCAN+U relaxation (13 atoms, 72 k-points, spin-polarised, 6 steps): 9 s on 16 vCPUs (Intel Xeon).", "r²SCAN+U single point with band energies, 2 runs (13 atoms, 288 k-points, spin-polarised): 20 s (bands at 43 k-points) and 31 s (bands at 144 k-points) on 16 vCPUs (Intel Xeon).", "Together these used 69 vCPU-minutes."]}}